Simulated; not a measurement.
{"formula": "La2PdZn7", "space_group": "P-4m2", "property": "Bader charges", "method": {"name": "r²SCAN, with Bader's analysis of the density", "program": "our DFT code", "known_error": "In our tests on over 100 crystals, our DFT code's and VASP's mean charges of an element differed by 0.01 e in the median, and by about 0.3 e at most, in perchlorates, where our DFT code's match a calculation with all the electrons."}, "notes": ["Sites are numbered by element in the order of the structure's list, and are given only where an element's atoms differ by 0.05 e or more.", "A Bader charge is not an oxidation state: in a salt it's usually smaller, and in an alloy it also counts how the atoms share the space.", "Our own script averages the atoms' charges, and gives any maximum of the density on a bond between two like atoms of a non-metal or metalloid to those atoms.", "Electrons between the atoms, as in an electride, count as an atom's unless the density has a maximum there."], "structure": {"cell": {"a": 4.395, "c": 10.011}, "sites": [["La", "2g", 0, 0.5, 0.2457], ["Pd", "1a", 0, 0, 0], ["Zn", "1b", 0.5, 0.5, 0], ["Zn", "1c", 0.5, 0.5, 0.5], ["Zn", "1d", 0, 0, 0.5], ["Zn", "2g", 0, 0.5, 0.6274], ["Zn", "2g", 0, 0.5, 0.8738]], "relaxed_in": "r²SCAN", "starting_structure": "a calculated one from the Alexandria database"}, "values": {"mean_charges_e": {"La": 1.52, "Pd": -0.86, "Zn": -0.31}, "charges_of_unlike_sites_e": {"Zn1": -0.25, "Zn2": -0.29, "Zn3": -0.32, "Zn4": -0.45, "Zn5": -0.21}, "mean_basin_volumes_Å3": {"La": 23.0, "Pd": 21.7, "Zn": 17.9}}, "ground_state": {"method": "r²SCAN", "program": "our DFT code", "energy_above_hull_meV_per_atom": 31, "magnetic_order": "none"}, "run_times": {"this_property": ["Our DFT code, r²SCAN single point with Bader charges (10 atoms, 486 k-points): 86 s on 4 vCPUs (Intel Xeon)."]}}